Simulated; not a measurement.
{"formula": "Zr2CuSb3", "space_group": "P-4m2", "property": "optical response and colour of a metal", "method": {"name": "r²SCAN", "program": "dft", "known_error": "In our tests on 21 metals, its reflectance near 633 nm missed the measured one by 4 percentage points in the median, but by 19 to 28 in copper, TiN and AuAl₂, and in an earlier test by 38 in VN."}, "notes": ["The spectrum is that of independent particles, without local fields or spin–orbit coupling. The free electrons' damping isn't calculated, but taken as 0.1 eV. The transitions between bands are smeared by 0.1 eV, and their lifetimes, which would smooth peaks and dips, are left out.", "A reflectance is a flat surface's at normal incidence, and the colour is that of its mirror reflection in daylight. They and ε are means over polarisations. The film is free-standing and has that mean ε, and the sunlight is AM1.5G. The sphere is far smaller than the wavelength, and a value for a range is a mean over photon energy. The dip is the lowest clear local minimum from 390 to 750 nm, and its place is only rough.", "The lowest plasmon is taken as the first energy at which ε₁ rises through zero with an ε₂ under 2, or under 5 if that zero is sharp. The strongest peak of energy loss can lie far higher. Over 8 eV ε₁ often grazes zero, so the plasmon can be many eV wide, and another zero could have counted. Its energy hasn't been tested against measurement."], "structure": {"cell": {"a": 3.926, "c": 8.633}, "sites": [["Zr", "2g", 0, 0.5, 0.2634], ["Cu", "1a", 0, 0, 0], ["Sb", "1b", 0.5, 0.5, 0], ["Sb", "2g", 0, 0.5, 0.6232]], "relaxed_in": "r²SCAN", "starting_structure": "a measured one from the Crystallography Open Database"}, "values": {"unscreened_plasma_energy_of_free_electrons_eV": 3.58, "least_unscreened_plasma_energy_over_polarisations_eV": 1.79, "polarisation_of_plasmon_and_onset": "across c", "lowest_plasmon_eV": 16.81, "interband_onset_eV": null, "reflectance_percent": {"450 nm": 43, "550 nm": 42, "633 nm": 46, "650 nm": 49}, "permittivity_at_633_nm": {"ε1": 2.0, "ε2": 14}, "dip_in_reflectance": {"wavelength_nm": 560, "reflectance_percent": 42}, "interband_ε2": {"0.5 eV": 26, "0.75 eV": 29, "1 eV": 28, "1.25 eV": 22, "1.5 eV": 22, "2 eV": 14, "3 eV": 15, "5 eV": 12}, "colour_CIELAB": {"L*": 71, "a*": 2, "b*": 0, "C*": 2}, "sunlight_absorbed_by_an_opaque_piece_percent": 49, "daylight_through_a_10_nm_film_percent": 31, "width_of_hyperbolic_range_eV": 0.06, "absorption_of_a_small_sphere_in_water_um2_per_um3": {"400 to 700 nm": 13, "700 to 1350 nm": 5.6}, "mean_interband_ε2_from_800_to_2500_nm": 25}, "ground_state": {"method": "r²SCAN", "program": "dft", "energy_above_hull_meV_per_atom": 65, "magnetic_order": "none"}, "notes_on_the_results": {"notes": ["The free electrons' plasma energy is 3.58 eV (4.2 across c and 1.8 along c). The plasmon is given for light polarised across c, where the crystal conducts best. That polarisation's ε₁ first rises through zero at 1.24 eV, but with an ε₂ of 19 that is too damped to count as a plasmon. The lowest zero that is sharp, or has little loss, is the plasmon at 16.81 eV.", "Up to 8 eV, the mean ε₂ of the transitions between bands has local peaks of 32 at 0.9 eV and 19 at 3.4 eV. For light polarised across c, the ε₂ of the transitions between bands is already over 1 at 0.3 eV, the lowest energy that is looked at, so no onset is given. A clear window, in which it stays under 1 just above the plasmon, is looked for only where the plasmon lies under 5 eV.", "The absorption of a small sphere of it in water has no strong, clear peak between 0.5 and 5 eV, but rises to 43 μm² per μm³ by 5 eV. The sphere's plasmon needs ε₁ near −3.5 and a small ε₂.", "From 0.50 eV to 0.56 eV the crystal is hyperbolic: ε₁ is negative for one polarisation and positive for another, and in both larger in size than ε₂. The loss matters least at 0.55 eV, where ε is −36 + 34i across c and 30 + 27i along c. Its lower end is set by the positive ε₁, where ε is 27 + 27i along c. Its upper end is set by the negative ε₁, where ε is −32 + 32i across c."]}, "run_times": {"this_property": ["r²SCAN single point with independent-particle optics (6 atoms, 432 k-points, 49 empty bands): 7.0 min on 4 vCPUs (AMD EPYC)."]}}